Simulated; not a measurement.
{"formula": "Sr8AuN2", "space_group": "C2/m", "property": "Bader charges", "method": {"name": "r²SCAN+rVV10, with Bader's analysis of the density", "program": "our DFT code", "known_error": "In our tests on over 100 crystals, our DFT code's and VASP's mean charges of an element differed by 0.01 e in the median, and by about 0.3 e at most, in perchlorates, where our DFT code's match a calculation with all the electrons."}, "notes": ["Sites are numbered by element in the order of the structure's list, and are given only where an element's atoms differ by 0.05 e or more.", "A Bader charge is not an oxidation state: in a salt it's usually smaller, and in an alloy it also counts how the atoms share the space.", "Our own script averages the atoms' charges, and gives any maximum of the density on a bond between two like atoms of a non-metal or metalloid to those atoms.", "Electrons between the atoms, as in an electride, count as an atom's unless the density has a maximum there.", "The values leave out spin–orbit coupling."], "caution": "The crystal's structure or ground state is in some doubt; see the notes after the results.", "values": {"mean_charges_e": {"Sr": 0.77, "Au": -1.99, "N": -2.1}, "charges_of_unlike_sites_e": {"Sr1": 0.75, "Sr2": 0.96, "Sr3": 0.69}, "mean_basin_volumes_Å3": {"Sr": 44.2, "Au": 59.7, "N": 29.6}}, "structure": {"cell": {"a": 13.478, "b": 10.214, "c": 6.872, "beta": 91.12}, "sites": [["Sr", "4i", 0.1803, 0, 0.2923], ["Sr", "4i", 0.3691, 0, 0.7429], ["Sr", "8j", 0.1197, 0.1901, 0.7489], ["Au", "2a", 0, 0, 0], ["N", "4i", 0.2026, 0, 0.6334]], "relaxed_in": "r²SCAN+rVV10", "starting_structure": "a calculated one from the Alexandria database"}, "ground_state": {"method": "r²SCAN+rVV10", "program": "our DFT code", "energy_above_hull_meV_per_atom": 131, "magnetic_order": "none"}, "notes_on_the_results": {"notes": ["The remaining notes are on the crystal's structure and ground state.", "The crystal's relaxation moved far from the starting structure."]}, "run_times": {"this_property": ["Our DFT code, r²SCAN+rVV10 single point with Bader charges (11 atoms, 192 k-points): 23 s on 16 vCPUs (AMD EPYC)."]}}